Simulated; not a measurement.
{"material": "amorphous In₇₅Sn₂₅ oxide", "nominal_atomic_percent": {"In": 28.57, "O": 61.9, "Sn": 9.52}, "how_its_cells_were_made": "The learned potential PET-MAD-S 1.6 cooled 6 melts of about 98 atoms (starting temperature 3400 to 4000 K) at 75 to 260 K/ps, with its pressure corrected to DFT's, to 45% of their starting temperature, and then to 300 K in a few ps. VASP, in r²SCAN+rVV10 without spin, then relaxed each glass's atoms and volume at 0 K. Springs kept the hot anions from pairing. So fast a quench leaves more disorder than a real glass has, and the composition may really crystallise or unmix.", "cell": "Number 2 of 6. One cell's values scatter about the glass's.", "atoms_in_the_cell": {"In": 28, "O": 62, "Sn": 10}, "structure": {"method": "A learned potential's quench, last relaxed in r²SCAN+rVV10 by our DFT code.", "cubic_cell_side_angstrom": 10.937, "positions_angstrom": {"In": [[2.34, 10.46, 6.89], [7.19, 1.51, 10.34], [3.32, 1.27, 10.62], [10.71, 0.45, 5.05], [1.0, 10.46, 2.23], [10.72, 3.1, 7.16], [8.63, 10.62, 2.3], [0.15, 8.21, 4.31], [1.11, 6.98, 7.48], [9.27, 5.58, 9.03], [2.55, 2.31, 4.84], [5.38, 10.78, 5.25], [7.0, 7.12, 3.12], [3.17, 4.54, 7.8], [7.94, 2.38, 4.97], [5.21, 9.61, 9.11], [4.78, 1.66, 7.86], [10.65, 2.58, 2.74], [9.57, 5.41, 4.32], [10.74, 1.52, 10.58], [3.15, 7.26, 0.15], [2.72, 4.1, 2.1], [8.19, 4.32, 0.99], [1.88, 5.44, 4.99], [5.16, 4.13, 10.28], [9.15, 9.4, 9.67], [10.06, 7.32, 0.99], [4.47, 7.32, 7.11]], "O": [[9.98, 5.28, 0.24], [4.42, 7.94, 1.87], [7.65, 10.76, 9.09], [9.36, 9.26, 0.82], [0.96, 3.12, 1.04], [2.86, 7.35, 5.56], [8.71, 7.42, 9.86], [1.69, 0.2, 0.38], [9.08, 3.97, 2.81], [7.02, 9.52, 5.78], [6.3, 2.84, 8.85], [2.6, 0.34, 8.81], [1.03, 9.8, 5.48], [1.31, 8.91, 8.02], [10.21, 9.84, 3.49], [2.99, 6.56, 8.37], [6.86, 0.47, 1.3], [3.63, 3.02, 9.08], [10.7, 10.71, 9.42], [8.9, 2.53, 10.83], [7.27, 5.1, 9.86], [4.34, 9.52, 7.11], [8.95, 8.93, 7.43], [4.95, 6.15, 10.71], [8.15, 5.98, 7.23], [3.44, 5.82, 3.46], [10.57, 6.66, 2.91], [9.67, 3.65, 5.38], [0.35, 5.93, 9.08], [6.58, 3.78, 5.75], [0.15, 6.6, 5.61], [1.36, 3.86, 3.74], [6.28, 1.35, 3.91], [1.07, 1.69, 6.27], [8.43, 7.15, 4.68], [3.59, 4.17, 5.73], [3.76, 1.05, 6.06], [6.25, 7.86, 8.31], [0.58, 2.99, 9.24], [6.43, 3.15, 0.86], [6.21, 8.92, 10.88], [1.28, 1.17, 3.53], [6.37, 5.16, 3.15], [6.45, 1.02, 6.7], [9.17, 1.28, 3.77], [1.3, 4.66, 6.9], [3.49, 9.07, 10.18], [8.93, 3.69, 8.13], [1.78, 8.62, 2.95], [1.05, 8.13, 0.11], [4.49, 9.64, 3.81], [5.18, 0.67, 9.73], [5.22, 5.18, 7.85], [10.33, 0.81, 1.54], [7.04, 9.15, 2.81], [3.94, 2.94, 0.8], [7.76, 6.52, 1.25], [4.25, 0.39, 1.6], [4.2, 3.11, 3.44], [2.32, 5.39, 0.47], [5.7, 6.79, 5.41], [9.24, 1.12, 6.47]], "Sn": [[5.15, 4.79, 4.61], [7.55, 7.69, 6.46], [3.49, 7.93, 3.69], [7.03, 4.32, 7.67], [5.42, 1.97, 2.19], [5.47, 9.72, 1.72], [0.77, 4.52, 10.51], [6.76, 7.03, 10.42], [1.55, 9.71, 9.82], [8.0, 10.71, 7.12]]}}, "density": {"method": "The volume that VASP's r²SCAN+rVV10 gave after the learned potential's quench.", "known_error": "It was 4% from the measured density (root mean square) in 45 oxide glasses and dense films.", "g_per_cm3": 6.85}, "thermal_conductivity": {"method": "Calculated by the harmonic theory of Allen and Feldman, in r²SCAN+rVV10 without spin, by our plane-wave PAW DFT code. That relaxed the cell's atoms again at its volume, to 0.003 eV/Å, and found its force constants by perturbation theory, at 500 eV and Γ. They were interpolated to 4×4×4 wavevectors, with the long-ranged forces of the Born charges. A mode's diffusivity sums its couplings to the others by the heat flux, and we gave that sum's delta function a Gaussian's standard deviation of 1 meV, which is four spacings of the lower half of the modes. The modes have Bose–Einstein statistics, and the structure is frozen at every temperature. Anharmonicity, the long free paths of sound waves, any electrons' heat and a film's interfaces are left out.", "known_error": "It usually reads low, and it failed its check on films. For about 55 bulk oxide glasses at room temperature, it gave a median 0.8 of the measured value, and 0.65 to 1.1 for eight in ten. About a quarter of those were measured as diffusivities, which we multiplied by our own heat capacities. For 19 oxide and nitride films the median was 0.8 too, but that range was 0.5 to 1.6, and it predicted the changes between one laboratory's films no better than assuming none. In–Zn and In–Ga–Zn oxides read 0.45 to 0.75, and no oxide of Hf or Zr could be checked. Other temperatures are nearly unchecked, and the cold values can be much lower still, as Si₃N₄'s was at 100 K.", "at_300_k_w_per_m_k": 0.786, "along_x_y_and_z_at_300_k_w_per_m_k": [0.753, 0.819, 0.786], "by_temperature_w_per_m_k": {"100 K": 0.44, "150 K": 0.578, "200 K": 0.674, "250 K": 0.74, "300 K": 0.786, "400 K": 0.841, "500 K": 0.871, "600 K": 0.889}}, "dielectric_response": {"method": "Perturbation theory in r²SCAN+rVV10 by our DFT code, on a shifted 2×2×2 mesh, with the ions' part from the harmonic modes at Γ. One soft mode can dominate that part in a cell.", "known_error": "These weren't themselves checked against measurements. In 356 oxide cells both constants were a median 2% above those of a method in VASP, whose static constant erred by about 25% against measured oxides. That one was 1.6 to 1.8 times too high for five of nine films with much La or Zr, and only 0.4 to 0.6 of the four highest measured constants, those of Nb₂O₅, SrTa₂O₆, LaLuO₃ and a bismuth borate.", "electronic_dielectric_constant": 4.54, "static_dielectric_constant": 17.4, "mean_born_charges_e": {"In": 3.31, "O": -2.13, "Sn": 3.96}}, "notes_on_the_results": {"remarks": ["1 of the 6 melts showed Bragg peaks at first, and ended amorphous only when cooled again, faster."]}, "run_times": ["r²SCAN+rVV10 relaxation, perturbation theory with a field and Allen–Feldman sums in our DFT code (100 atoms): 637 s on 16 vCPUs (AMD EPYC)."]}